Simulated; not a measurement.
{"formula": "V2AlC", "space_group": "P6_3/mmc", "property": "the elastic constants, and the bulk, shear and Young's moduli", "method": {"name": "small strains, starting from the crystal as relaxed in SCAN", "program": "VASP 6.6.1", "run_in": "SCAN", "as_run": ["VASP strained the relaxed crystal, in SCAN."], "in_general": "The cell is strained slightly along each independent direction, its atoms are relaxed, and the elastic constants are read from the stresses, in the ground state's own method and magnetic order. The moduli are Hill's means for a dense polycrystal at 0 K. They say how a perfect crystal gives at first, and nothing of when it yields or breaks. Our DFT code, VASP or ABINIT gives the forces and stresses, and our own scripts fit the constants to them. Outside our DFT code they also relax the atoms, and they correct VASP's stress for its cutoff."}, "notes": ["VASP strained the relaxed crystal, in SCAN."], "structure": {"cell": {"a": 2.882, "c": 13.05}, "sites": [["V", "4f", "1/3", "2/3", 0.5858], ["Al", "2c", "1/3", "2/3", 0.25], ["C", "2a", 0, 0, 0]], "relaxed_in": "SCAN", "starting_structure": "a calculated one from the Materials Project"}, "values": {"bulk_modulus_in_GPa": 189, "shear_modulus_in_GPa": 137, "Young's_modulus_in_GPa": 331}, "notes_on_the_results": {"notes": ["Elastic constants in GPa (atoms relaxed under strains of about 2%, x along a and y in the plane of a and b): C₁₁ = 358, C₁₂ = 94.6, C₁₃ = 114, C₃₃ = 340, C₄₄ = 158.", "A polycrystal, by Hill's mean: bulk modulus 189 GPa, shear modulus 137 GPa, Young's modulus 331 GPa, Poisson's ratio 0.21."]}, "run_times": {"this_calculation": ["The learned potential PET-OMat, finite-difference Hessian to precondition DFT's relaxation, 4 runs (8 atoms): 9 to 10 s each on 4 vCPUs (AMD EPYC), summing to 39 s.", "VASP, SCAN relaxation in a fixed cell for the elastic constants, 2 runs (8 atoms, 3,174 k-points): 12 min (2 steps) and 18 min (3 steps) on 16 vCPUs (AMD EPYC).", "VASP, SCAN relaxation in a fixed cell for the elastic constants, 2 runs (8 atoms, 3,174 k-points, 3 steps): 60 min to 1.7 h each on 32 vCPUs (AMD EPYC).", "Together these used 95 vCPU-hours."]}}